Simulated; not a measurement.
{"formula": "SrRhP", "space_group": "P2_1/c", "property": "band gap", "method": {"name": "HSE06, without phonons or spin–orbit coupling", "program": "dft", "known_error": "In our tests HSE06 closed several narrow gaps, of up to 0.3 eV, and an optical one of 0.75 eV. A zero can also be false where the real crystal has a lower symmetry."}, "values": {"band_gap_eV": 0.0}, "structure": {"cell": {"a": 6.234, "b": 6.123, "c": 7.597, "beta": 116.8}, "sites": [["Sr", "4e", 0.1883, 0.1339, 0.366], ["Rh", "4e", 0.398, 0.6012, 0.3166], ["P", "4e", 0.2936, 0.6544, 0.5669]], "relaxed_in": "r²SCAN", "starting_structure": "a calculated one from the Open Quantum Materials Database"}, "ground_state": {"method": "r²SCAN", "program": "dft", "energy_above_hull_meV_per_atom": 40, "band_gap_eV": 0.0, "magnetic_order": "none"}, "notes_on_the_results": {"notes": ["The remaining notes are on the crystal's structure and ground state.", "The crystal lies 40 meV per atom above another structure of this formula, one built by analogy with a form of SrIrP, in space group P2_13."]}, "run_times": {"this_property": ["HSE06 single point with band energies (12 atoms, 72 k-points, bands at 6 k-points): 44 s on 16 vCPUs (Intel Xeon)."]}}